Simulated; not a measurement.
{"property": "core-level binding energies and their shifts (XPS)", "surface": "Ge(100)-(2×1), with one H on each dimer atom", "species": "XeF2 (xenon difluoride), after a reaction on the surface. It is split into Xe (with no bond to the surface) and 2 × F (bonded to the surface's Ge). Within the adsorbate 2 Xe–F bonds opened. Within the slab 1 Ge–Ge bond opened.", "structure_from": "r²SCAN+rVV10 in our DFT code relaxed it, after a search with a learned potential. That search was for the whole adsorbate and met this product on the way, so other products may lie lower, and the barrier to it wasn't calculated. In that functional it lies at -5.25 eV from the clean slab and the free adsorbate.", "series": ["Core levels of the products of the adsorption of fluorinating gases on Ge(100)-(2×1), with one H on each dimer atom, changing the gas", "Core levels of the products of the adsorption of XeF2 on H-ended (100) faces, changing the semiconductor", "Core levels of the products of the adsorption of XeF2 on Ge(100), changing how the surface is ended"], "slab": "The slab was cut from the bulk crystal, with 7 atomic layers and an H-capped back. The lowest 2 layers and their H are held. Here its cell has 56 Ge, 24 H, Xe and 2 F in all, on 1.28 nm², which makes 0.78 of the added species per nm².", "definition": "A binding energy is the energy that takes one electron out of that atom's core shell, with the other electrons relaxed and the nuclei held, as in the main line of an X-ray photoelectron spectrum (XPS). It counts from the clean face's vacuum level, with the substrate's own lines held where they are on the clean face, as spectra are aligned in practice. A measured spectrum counts from the sample's Fermi level, and so lies several eV lower, so it's the distances between the lines here, the substrate's included, that compare with one. A shift is this line less the other, so that a positive one is a higher binding energy. Its initial-state part is the change in the depth of the shell's Kohn–Sham level without a hole, and its final-state part is the rest, which is negative where the hole is better screened. Satellites, multiplets and vibrations are left out.", "method": "Plane-wave PAW DFT in VASP 6.6.1, in r²SCAN, HSE06 and PBEsol, all on that one structure, with a cutoff of 450 eV, real-space projectors, Gaussian smearing of 0.05 eV, a shifted 2×2 mesh, and the Coulomb kernel cut off across the vacuum. The PAW files are Ge_d, H, Xe_GW and F. Each energy is the difference of two self-consistent total energies, with and without the hole (ΔSCF). The hole is spherical and has no spin, and the rest of the core is frozen. The runs have no spin. The electron leaves the slab. Our own classical correction turns the thin slab, with a hole in every cell, into a thick solid with one hole. It treats the hole as a charge in a layered dielectric (after Komsa and Pasquarello, Phys. Rev. Lett. 110, 095505, 2013), whose permittivity is the slab's own answer to a field in r²SCAN. With a hole the bands' fillings are held, with few or no empty bands, so VASP's warnings of too few bands and of their order are expected. The energy is minimised until a step gains under 3 meV, or for at most 16 steps (twice, if those still gain over 30), in PBEsol from the ground state's orbitals, and then in each other functional from the last one's. That aims at the state which grows out of the ground state, though where the hole pulls an empty level down, electrons can drift into it. Ge's 3d shell is in the valence, so a hole in its 3p shell stands in for one in 3d. HSE06 took one point of that mesh, plus r²SCAN's change from there to the whole mesh. Charges are Bader's, from critic2, and count the hole's own. They're only a rough guide to a shift, since a hole makes its atom's basin swell, and the border between two atoms of one element moves easily. So a species' gain of Bader electrons overstates what the hole draws from the slab, most of all where its atom is bonded to the surface. A bond here is a distance within about 0.4 Å of the sum of two covalent radii.", "scale": "The calculation gives only differences, so each functional is made to match one measured line of each element, which no shift depends on: F 1s at 694.31 eV in HF gas (as given by Beach, 1985); Xe 3d5/2 at 676.7 eV in Xe gas (as given by Schippers et al., 2014); Ge 3d5/2 at 36.85 eV in GeH4 gas (our estimate from the unresolved doublet's 36.9 eV in Perry and Jolly, 1973, on a later calibration).", "known_errors": "Our lab check was on bare and ended faces of Si, Ge, diamond and SiC, small organic molecules on Si and Ge, and bare III–V faces. r²SCAN missed 31 measured shifts between two lines of one element in one sample by 0.12 eV on average, or 25% of their mean size (HSE06 by 0.12 eV and PBEsol by 0.14 eV), and by 0.6 at most, and had the right sign in 24 of the 25 of 0.2 eV or more. It missed 6 distances between lines of unlike elements by 0.17 eV on average, or 0.06% (HSE06 by 0.16 eV and PBEsol by 0.24 eV), and by 0.3 at most. In a change of those from one species or surface to another it missed by 0.23 eV, or 25% of the changes' mean size. That met our own marks. It had no case like this one, with such a species on this sort of substrate, so these values' errors may be larger. On the molecules by which we chose the PAW files, r²SCAN's shifts differed on average from those of all-electron PySCF, whose whole core relaxes, by 0.03 eV for F (3%; 8 molecules; 0.01 eV in the final-state part alone), 0.04 eV for Xe (1%; 2 molecules; 0.05 eV in the final-state part alone) and 0.04 eV for Ge (1%; 5 molecules; 0.10 eV in the final-state part alone). In tests on a few insulators and semiconductors, a line moved by 0.03 eV on average and 0.16 at most with the holes twice as far apart, at the same coverage (21 holes, in PBEsol); by 0.03 eV on average and 0.10 at most with a thicker slab (9 holes, in PBEsol); by 0.01 eV on average and 0.08 at most with a finer k-mesh (15 holes, in PBEsol); by 0.03 eV on average and 0.13 at most with a cutoff of 600 eV and exact projectors (9 holes, in r²SCAN). No shift of a surface species from a free molecule was checked against measurements, and such a one also has the error of the face's vacuum level. The lines are for this coverage, and include the field of the species in the other cells. In three PBEsol tests outside metals, a quarter of the coverage moved a line by 0.14 to 0.37 eV, or 14 to 27% of the species' change to the vacuum level. A line also depends on its structure: bonds 0.02 Å shorter moved one molecule's Hf 4f by 0.22 eV.", "substrate": {"about": "Its own lines are of a hole on one atom near the clean slab's middle, which is only 4 Å under its outermost atoms, moved by their initial-state shifts to the mean of that element's atoms there.", "binding_energy_eV": {"Ge 3d5/2": {"r²SCAN": 33.66, "HSE06": 33.71, "PBEsol": 33.7}}, "standard_deviation_of_those_atoms'_levels_in_r²SCAN_eV": {"Ge": 0.12}, "electronic_permittivity_in_the_slab's_middle_in_r²SCAN": 15.2, "change_of_the_vacuum_level_from_the_clean_face's_in_r²SCAN_eV": 0.1}, "lines": [{"line": "F 1s", "atom": "F1", "which_is": "F, bonded to Ge of the surface", "atoms_like_it_with_itself": 1, "bond_lengths_ang": {"surface Ge": [1.8]}, "height_over_the_clean_face's_outermost_heavy_atom_ang": 0.1, "binding_energy_eV": {"r²SCAN": 688.6, "HSE06": 688.48, "PBEsol": 688.6}, "shifts": [{"from": "free XeF2's F bonded to Xe", "eV": {"r²SCAN": -2.75, "HSE06": -2.74, "PBEsol": -2.87}, "initial-state_part_in_r²SCAN_eV": -0.86, "final-state_part_in_r²SCAN_eV": -1.89}], "in_r²SCAN": {"bader_charge_without_and_with_the_hole_e": [-0.78, -0.04], "species'_gain_of_bader_electrons_with_the_hole": 0.25, "correction_for_the_hole's_images_already_included_eV": 2.26}}, {"line": "F 1s", "atom": "F2", "which_is": "F, bonded to Ge of the surface", "atoms_like_it_with_itself": 1, "bond_lengths_ang": {"surface Ge": [1.79]}, "height_over_the_clean_face's_outermost_heavy_atom_ang": 0.8, "binding_energy_eV": {"r²SCAN": 689.17, "HSE06": 689.1, "PBEsol": 689.15}, "shifts": [{"from": "free XeF2's F bonded to Xe", "eV": {"r²SCAN": -2.17, "HSE06": -2.12, "PBEsol": -2.31}, "initial-state_part_in_r²SCAN_eV": -0.37, "final-state_part_in_r²SCAN_eV": -1.8}], "in_r²SCAN": {"bader_charge_without_and_with_the_hole_e": [-0.75, -0.02], "species'_gain_of_bader_electrons_with_the_hole": 0.24, "correction_for_the_hole's_images_already_included_eV": 2.33}}, {"line": "Xe 3d5/2", "atom": "Xe3", "which_is": "Xe (which has no bond to the surface)", "atoms_like_it_with_itself": 1, "height_over_the_clean_face's_outermost_heavy_atom_ang": 3.1, "binding_energy_eV": {"r²SCAN": 675.04, "HSE06": 675.02, "PBEsol": 675.0}, "shifts": [{"from": "free XeF2's Xe bonded to 2 F", "eV": {"r²SCAN": -4.57, "HSE06": -4.81, "PBEsol": -4.48}, "initial-state_part_in_r²SCAN_eV": -3.24, "final-state_part_in_r²SCAN_eV": -1.33}], "in_r²SCAN": {"bader_charge_without_and_with_the_hole_e": [0.01, 0.95], "species'_gain_of_bader_electrons_with_the_hole": 0.07, "correction_for_the_hole's_images_already_included_eV": 2.95}}, {"line": "Ge 3d5/2", "atom": "Ge4", "which_is": "surface Ge bonded to H and 2 Ge, and to F of the species", "atoms_like_it_with_itself": 2, "bond_lengths_ang": {"H": [1.52], "Ge": [2.44, 2.44], "species F": [1.8]}, "height_over_the_clean_face's_outermost_heavy_atom_ang": 0.1, "binding_energy_eV": {"r²SCAN": 34.53, "HSE06": 34.59, "PBEsol": 34.48}, "shifts": [{"from": "the substrate's own line", "eV": {"r²SCAN": 0.87, "HSE06": 0.89, "PBEsol": 0.78}, "initial-state_part_in_r²SCAN_eV": 0.33, "final-state_part_in_r²SCAN_eV": 0.54}], "in_r²SCAN": {"bader_charge_without_and_with_the_hole_e": [0.97, 0.83], "range_of_the_like_atoms'_initial-state_shifts_from_this_one_eV": [0.0, 0.2], "correction_for_the_hole's_images_already_included_eV": 2.24}}], "agreement_of_the_functionals": {"shifts_whose_sign_they_agree_on": 4, "shifts_whose_sign_they_disagree_on": 0, "their_mean_span": "0.19 eV, or 7% of the shifts' mean size"}, "clean_face's_top_atoms'_binding_energies_in_r²SCAN_eV": ["Ge bonded to H and 3 Ge, 0.0 Å deep: 33.81", "Ge bonded to 4 Ge, 1.3 Å deep: 33.65"], "structure": {"about": "In Å, with z along the outward normal. The atoms with lines are numbered, and the rest of the species and the slab's nearest atoms follow.", "cell_ang": [[11.313, 0.0, 0.0], [0.0, 11.313, 0.0], [0.0, 0.0, 23.0]], "atoms": ["F1 0.00 0.00 0.00", "F2 3.06 -3.10 0.66", "Xe3 -1.59 -1.41 2.93", "Ge4 1.27 -1.28 -0.04", "H 1.48 -1.44 1.46", "Ge 4.19 -4.22 -0.14", "Ge 0.01 -2.90 -1.36", "Ge 2.88 -0.03 -1.39", "H 4.89 -4.91 1.05", "H -1.66 1.66 1.33", "Ge -2.00 1.97 -0.13", "Ge -0.13 2.91 -1.40", "Ge -2.94 0.10 -1.38", "H -4.47 -1.27 1.31", "Ge 2.72 -5.66 -1.43", "Ge 5.63 -2.75 -1.44", "Ge 1.38 1.44 -2.70", "Ge -1.47 -1.42 -2.68", "H -1.30 -4.44 1.32"]}, "run_times": ["the ground state of a slab in VASP, in PBEsol and then r²SCAN, with its answer to a field (83 atoms): 1,061 s on 16 vCPUs (AMD EPYC).", "the ground state of a slab in VASP, in PBEsol and then r²SCAN and then HSE06 (83 atoms): 1,851 s on 16 vCPUs (Intel Xeon).", "a core hole of a slab in VASP, in PBEsol and then r²SCAN, 4 runs (83 atoms): 593 to 761 s each on 16 vCPUs (AMD EPYC).", "a core hole of a slab in VASP, in PBEsol and then r²SCAN and then HSE06, 4 runs (83 atoms): 1,347 to 2,014 s each on 16 vCPUs (AMD EPYC, Intel Xeon)."]}